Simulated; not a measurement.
{"formula": "LaPd3Se4", "space_group": "Pm-3n", "property": "orbital make-up of the electronic states", "method": {"name": "r²SCAN, with Löwdin's projections of the states", "program": "our DFT code", "known_error": "In our tests on 61 crystals, our DFT code and VASP agreed within 0.05 eV on a centre and 1 point on a share nine times in ten, but another choice of orbitals often changes a share by 10 to 60% of itself, and typically moves a centre by 0.1 eV, or by 0.3 for an early metal's d and 0.7 for a metal's p."}, "notes": ["Our DFT code projects the states on free atoms' orbitals, made orthogonal by Löwdin's method, and our own script averages over energy, so counts and shares are approximate.", "A shell's centre is the mean energy of the middle 80% of its filled states, over all its element's atoms, and its marks are the means around their 10% and 90% points. Its count includes its share of the bonds, so a formally empty shell has one too.", "Energies are from the Fermi level, and states are counted down to −12 eV, or −17 for La 5d and Se 4p. A shell may have gaps between its marks, so its centre is a mean and needn't be a level. Weight in a distant band can pull a mark far out, and the centre too.", "Densities of states are of both spins, and are converged to about 5%, except beside narrow peaks and in dips. Those at the Fermi level are averaged over about 0.1 eV, so beside a steep edge they take in its tail.", "The rest of the states lies in shells that aren't named, such as most elements' outer s, or in no orbital, as between the atoms. Most metals' empty p shells aren't projected on, so their neighbours' counts and shares take in part of that weight.", "The d shell of La is wide enough to take in part of the neighbours' states, so its weight in the filled states and at the Fermi level can be too high.", "The f shell of La is empty in the free atom, so its count is mixed in from other states, and its weight in the filled states and at the Fermi level depends much on the projection.", "These states are calculated without spin–orbit coupling, which would split Se 4p."], "values": {"filled_shells": {"La 5d": {"electrons_per_atom": 1.8, "centre_eV": null, "lower_mark_eV": null, "upper_mark_eV": -1.5}, "La 4f": {"electrons_per_atom": 0.3, "centre_eV": -1.95, "lower_mark_eV": -4.2, "upper_mark_eV": -0.8}, "Pd 4d": {"electrons_per_atom": 9.1, "centre_eV": -2.79, "lower_mark_eV": -5.1, "upper_mark_eV": -1.4}, "Se 4p": {"electrons_per_atom": 4.4, "centre_eV": -3.67, "lower_mark_eV": -5.6, "upper_mark_eV": -1.3}}, "states_at_the_fermi_level_per_eV_per_atom": 0.41, "mean_states_per_eV_per_atom_in_ranges_from_the_fermi_level": {"−1.5 to 0 eV": 0.54, "−0.3 to 0 eV": 0.33, "0 to 0.3 eV": 0.25, "0 to 1.5 eV": 0.32}, "shares_at_the_fermi_level_percent": {"Pd 4d": 44, "Se 4p": 38, "La 4f": 2, "La 5d": 1, "the rest": 15}, "states_at_the_fermi_level_per_eV_per_atom_of_its_element": {"La 5d": 0.021, "La 4f": 0.066, "Pd 4d": 0.49, "Se 4p": 0.32}}, "structure": {"cell": {"a": 7.079}, "sites": [["La", "2a", 0, 0, 0], ["Pd", "6c", 0.25, 0, 0.5], ["Se", "8e", 0.25, 0.25, 0.25]], "relaxed_in": "r²SCAN", "starting_structure": "a calculated one, made by putting other elements into a structure from the Materials Project or the Crystallography Open Database and relaxing it with the learned potential PET-OMat"}, "ground_state": {"method": "r²SCAN", "program": "our DFT code", "energy_above_hull_meV_per_atom": 0, "magnetic_order": "none"}, "notes_on_the_results": {"notes": ["Part of La 5d lies far down, among the s bands, which pull its lower mark down to −12.7 eV, and can pull its centre too, which comes out at −4.35 eV, so neither is given as a value.", "Within 1.5 eV of the Fermi level the density of states, per eV and atom and averaged over about 0.1 eV, is highest (1.57) at the lower end of that range. Within 1.5 eV of the Fermi level it is lowest (0.027) at −0.70 eV."]}, "run_times": {"this_property": ["Our DFT code, r²SCAN single point with density of states (16 atoms, 5×5×5 k-mesh, 10×10×10 k-mesh for the density of states): 40 s on 16 vCPUs (Intel Xeon)."]}}